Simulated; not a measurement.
{"formula": "Cs2AgVS4", "space_group": "Fddd", "property": "a calculation that gave no result", "of": "the paramagnet's gap, local moments and mass enhancement, from its d electrons' repulsion", "method": {"name": "DFT+DMFT, starting from the crystal as relaxed in r²SCAN+rVV10", "program": "Quantum ESPRESSO 7.5", "settings": {"double_counting": "fixed", "bands": "pbesol", "kelvin": 600, "anion_u": true}, "in_general": "Dynamical mean-field theory solves open d shells' density–density repulsion by quantum Monte Carlo, without magnetic order, spin–orbit coupling or correlations between atoms. It starts from DFT, with a fixed U lowering anions' p levels. U is from linear response (±0.5 eV), and J 70% of the atom's. Gaps are mostly within 1 eV of measurement (Fe₂O₃'s is nearly doubled), γ within about threefold. Some Mott insulators stay metallic. This calculation starts from PBEsol's bands. In our tests its gaps on r²SCAN's and PBEsol's bands differed by up to about 0.8 eV, either way. On r²SCAN's its γ was lower in 9 of 10 metals, typically by 15%, and so further below measurement in 8. On r²SCAN's bands over a third of the high-spin oxides of Mn, Fe and Co didn't settle, and so got no values. On PBEsol's, the fluoride MnF₂'s gap is 2 to 4 eV too narrow. Quantum ESPRESSO gives the bands and U. TRIQS gives the orbitals and lattice sums, and w2dynamics the Monte Carlo, which TRIQS repeats. Our own scripts run the loop, fit the self-energy, and derive gaps, masses and γ."}, "notes": ["Its times may leave out other runs that it had begun."], "structure": {"origin_choice": 2, "cell": {"a": 5.812, "b": 13.916, "c": 23.981}, "sites": [["Cs", "16g", 0.125, 0.125, 0.4448], ["Ag", "8a", 0.125, 0.125, 0.125], ["V", "8b", 0.125, 0.125, 0.625], ["S", "32h", 0.0799, 0.2823, 0.9283]], "relaxed_in": "r²SCAN+rVV10", "starting_structure": "a measured one from the Crystallography Open Database"}, "notes_on_the_results": {"notes": ["In PBEsol without spin, the d shells of Ag and V have under 0.25 states in the nearest 1.5 eV of the filled bands or of the empty ones. That is this method's cut-off, so it finds no open shell to correlate."]}, "run_times": {"this_calculation": ["Quantum ESPRESSO, PBEsol ground state with its orbital projections (16 atoms): 2.1 min on 16 vCPUs (Intel Xeon)."]}}